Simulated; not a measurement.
{"formula": "RbRhUSe3", "space_group": "Cmcm", "property": "band gap", "method": {"name": "HSE06, without phonons or spin–orbit coupling", "program": "dft", "known_error": "In our tests HSE06 left no gap in two magnets that are measured to have one of about 1 eV or more."}, "notes": ["The calculation keeps the crystal's symmetry, so it could miss a gap that needs orbitals or charges to order, or atoms to pair.", "Spin–orbit coupling, which is left out, can open a gap in a partly filled 4d or 5d shell.", "The remaining notes are on the crystal's structure and ground state.", "A partly filled 5f shell has several states in r²SCAN, and a calculation can end in one that is up to 0.1 eV per atom above the lowest, with another gap and another ranking of the magnetic orders.", "The ground state's moments on uranium are the spins alone, without the orbital moments that spin–orbit coupling brings. The real moments on uranium, and their order, may be quite different, or they may vanish.", "r²SCAN puts the filled 5f levels of uranium too high and the empty ones too low, which can close a gap.", "r²SCAN+rVV10 can give a metal moments that are too large, or that the real one lacks, and can choose the wrong order."], "caution": "The crystal's structure or ground state is in some doubt; see the notes after the results.", "values": {"band_gap_eV": 0.0}, "structure": {"cell": {"a": 3.823, "b": 15.72, "c": 10.404}, "sites": [["Rb", "4c", 0, 0.2544, 0.25], ["Rh", "4c", 0, 0.5293, 0.25], ["U", "4a", 0, 0, 0], ["Se", "4c", 0, 0.933, 0.25], ["Se", "8f", 0, 0.3727, 0.5569]], "relaxed_in": "r²SCAN+rVV10", "starting_structure": "a calculated one from the Alexandria database"}, "ground_state": {"method": "r²SCAN+rVV10", "program": "dft", "energy_above_hull_meV_per_atom": 39, "band_gap_eV": 0.0, "band_gap_with_spin_orbit_eV": 0.0, "magnetic_order": "antiferromagnetic", "kind_of_order_is_decided_in_this_method": false}, "notes_on_the_results": {"notes": ["The remaining notes are on the crystal's structure and ground state.", "The magnetic order is undecided, since the lowest states are too close to rank with confidence."]}, "run_times": {"this_property": ["HSE06 single point with band energies, 2 runs (24 atoms, 24 k-points, bands at 10 k-points, spin-polarised): 36 to 43 min each on 32 vCPUs (Intel Xeon).", "PBEsol+U single point, 3 runs (24 atoms, 6 k-points, spin-polarised): 43 to 90 s each on 4 vCPUs (Intel Xeon), summing to 3.1 min.", "PBEsol+U search for the lowest filling of the orbitals (24 atoms, 6 k-points, spin-polarised, light settings): 17 min on 4 vCPUs (Intel Xeon).", "Together these used 43 vCPU-hours."]}}